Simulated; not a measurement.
{"formula": "Rb2Te2Se3", "space_group": "C2/m", "property": "band gap", "method": {"name": "HSE06, without phonons or spin–orbit coupling, but for the values that name the coupling", "program": "dft", "known_error": "In our tests HSE06 closed several narrow gaps, of up to 0.3 eV, and an optical one of 0.75 eV. A zero can also be false where the real crystal has a lower symmetry."}, "notes": ["The calculation keeps the crystal's symmetry, so it could miss a gap that needs orbitals or charges to order, or atoms to pair."], "caution": "The crystal's structure or ground state is in some doubt; see the notes after the results.", "values": {"band_gap_eV": 0.0, "band_gap_with_spin_orbit_eV": 0.0}, "structure": {"cell": {"a": 13.796, "b": 5.204, "c": 7.176, "beta": 103.32}, "sites": [["Rb", "4i", 0.3577, 0, 0.7843], ["Te", "4i", 0.0829, 0, 0.6873], ["Se", "2a", 0, 0, 0], ["Se", "4i", 0.3546, 0, 0.2971]], "relaxed_in": "r²SCAN+rVV10", "starting_structure": "a calculated one from the Alexandria database"}, "ground_state": {"method": "r²SCAN+rVV10", "program": "dft", "energy_above_hull_meV_per_atom": 91, "band_gap_eV": 0.0, "band_gap_with_spin_orbit_eV": 0.0, "magnetic_order": "none"}, "notes_on_the_results": {"notes": ["When HSE06 is made self-consistent with spin–orbit coupling, there is still no gap.", "The remaining notes are on the crystal's structure and ground state.", "Started from a learned potential's guess instead, DFT relaxes the crystal into another form, with space group C2/m and 35.08 Å³ per atom, which is 19 meV per atom lower.", "Another structure of this formula, one from Alexandria in space group C2/m too but with its atoms arranged differently, lies 19 meV per atom below the crystal."]}, "run_times": {"this_property": ["HSE06 single point with band energies (7 atoms, 75 k-points, bands at 6 k-points): 38 s on 16 vCPUs (Intel Xeon).", "r²SCAN+SOC single point with band energies (7 atoms, 120 k-points, with a search for the band edges over many further k-points): 26 s on 16 vCPUs (Intel Xeon).", "HSE06+SOC single point with band energies (7 atoms, 75 k-points, bands at 4 k-points): 3.4 min on 32 vCPUs (Intel Xeon).", "r²SCAN single point (7 atoms, 48 k-points): 15 s on 4 vCPUs (Intel Xeon).", "r²SCAN single point (7 atoms, 360 k-points): 11 s on 16 vCPUs (Intel Xeon).", "r²SCAN single point with band energies (7 atoms, 192 k-points, bands at 282 k-points): 21 s on 16 vCPUs (Intel Xeon).", "Together these used 2.2 vCPU-hours."]}}